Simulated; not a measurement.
{"step": "Ru(CH2CHCHCH2)(CO)3* → Ru(CO)3* + CH2CHCHCH2*", "covered_by": "H*, 16 in the cell, or 10.1 a nm²", "face": "Ru(0001)", "about": "Part of a network of reactions for the thermal atomic layer deposition of Ru on itself. The slab was cut from the crystal at rev-vdW-DF2's lattice (a = 2.711, c = 4.276 Å), and is 6.4 Å thick, with its lowest 50% of atoms held. In rev-vdW-DF2's tests of this slab with Cl, CO and an adatom, a finer k-mesh than the energies' moved an energy of adsorption by up to 0.01 eV (0.5%), a wider cell (where the site was the same) by 0.01 eV (0.6%), and more held layers by 0.07 eV (3.3%), where the percentages are of those energies' mean size.", "method": "Plane-wave PAW DFT in our DFT code. rev-vdW-DF2 made the structures and vibrations, from starts that learned potentials proposed, and r²SCAN+rVV10, optB88-vdW and RPBE are single points on those structures. optB88-vdW is close kin to rev-vdW-DF2, so their agreement shows little. RPBE has no dispersion, so it binds large fragments too weakly, to the slab and to each other. A star marks what is adsorbed. Energies are electronic, with no zero-point energy unless they say so. PET-MAD ran with D3 dispersion. The slab is Ru100, with its lowest 50 atoms held, in a cell of 1.59 nm² by 25 Å, with a dipole correction. Its k-mesh is 2×2 shifted for structures and 3×3 shifted for energies, which are extrapolated from a Gaussian smearing of 0.2 eV. Each energy had a search for lower electronic states. rev-vdW-DF2's also tested for a magnet, and the other methods have spin only where it found one. In a bond or a structure the slab's atoms are marked (s) and the layer's (l), and z is from the slab's highest atom under the layer alone. Atoms count as bonded within 1.22 times the sum of their covalent radii plus 0.1 Å, and hollows of different stacking aren't told apart. Wavenumbers are with the slab held still, so by the reduced mass the stretch of a bond to one of its atoms is too low, by up to about half where that atom is much the lighter. The layer is held still too, so the stretch of a heavy atom's bond to one of its light atoms can be several times too low. The layer's copies are spectators, and whatever the equation names is added to them. Every structure has that same count, which stay whole on the slab but are arranged anew, and its energy is taken against the layer alone, as its own search arranged it, which needn't be the lowest way. What is added can squeeze the spectators into the rest of a small cell, which can cost more than on a wide face at this coverage. Only a metal atom that is added, bare or in a complex, may bond to spectators, and not if one of its ligands is their like. Any other bond to one counts as another species, and so as another step. Whether such a layer would form, or last at a process's temperature, isn't tested here. Each reactant and product is at its lowest found, in a cell of its own with the whole layer. But Ru(CH2CHCHCH2)(CO)3* was sought by landing the free molecule, so a lower form may lie behind a barrier. A path may pass through such a form, and the values still count from the given one.", "the_layer_alone_in_rev-vdW-DF2": {"copies_by_their_bonds": {"H to 3 Ru": 16}}, "search": "The learned potential PET-MAD began 32 scans, tried tops in 64 further arrangements of the spectators, and refined the lowest. DFT tried 4 of its lowest paths, and a lower one may exist. Moves between sites, of the spectators too, are taken to be faster than the step.", "known_errors": ["Against 15 barriers of small molecules on Ru, Rh, Ir and NiAl, derived from measurements (three are those of functionals that match molecular beams, one of them RPBE), the mean absolute error was 0.41 eV (46% of the mean size) in rev-vdW-DF2, 0.50 (55%) in r²SCAN+rVV10, 0.35 (39%) in optB88-vdW and 0.16 (18%) in RPBE. On average rev-vdW-DF2 put the 7 from the gas 0.56 eV (77%) too low, the 5 splittings on the surface 0.29 eV (31%) too low and the 3 recombinations 0.28 eV (22%) too high. In rev-vdW-DF2, 29 differences between them of over 0.2 eV (0.87 on average) were 58% off, and 86% had the right sign. So rev-vdW-DF2 missed our pass mark (0.2 eV and 25%, with differences under 50% off and 85% right in sign). RPBE met it. Trends between faces are barely tested. No measured case had a halogen, a precursor or a large ligand, or was on Mo or a silicide.", "In all 26 whole reactions that were checked against tabulated enthalpies (of metal halides, carbonyls and RuO₄), all four methods put the way from the gaseous precursor to the film too far uphill, by a mean 1.6 to 1.9 eV a molecule (47% to 57% of the mean size). Their spread doesn't show this error, and how it's shared among the steps is unknown.", "That check is of clean faces. Among spectators only two values were checked, water's binding among O on Ru and CO's barrier to burning among O on Rh (with 0.44 of a layer, against the measured 0.5), and the mean absolute error was 0.18 eV (20% of the mean size) in rev-vdW-DF2, 0.33 (37%) in r²SCAN+rVV10, 0.18 (21%) in optB88-vdW and 0.27 (30%) in RPBE. These are too few for a pass.", "A lower arrangement may exist. A fragment that is no step's reactant has seldom had such a start.", "Of 161 random states and tops on covered faces, a search twice as long from another seed found one lower by over 0.1 eV for 29 (18%), by 1.12 eV at most, and only a higher one for 25. It found one for 1 of the 2 that had none.", "In 14 random cases with no spin in the narrower cells, VASP's r²SCAN+rVV10 gave the saddles' heights over their two ends within 0.008 eV of this program's on average (1.0% of their mean size), and 0.04 eV at worst."], "outcome": "In DFT a rough band between a minimum of the reactants and one of the products showed no saddle above both, so the top is the highest minimum on it.", "top_above_the_reactants_eV": {"covered": {"rev-vdW-DF2": 0.86, "r²SCAN+rVV10": 0.98, "optB88-vdW": 0.76, "RPBE": 0.64, "range": "0.34 eV, 42% of their mean size (0.22 eV without RPBE)"}, "clean": {"rev-vdW-DF2": 0.32, "r²SCAN+rVV10": 0.38, "optB88-vdW": 0.28, "RPBE": 0.3}}, "top_above_the_free_molecule_eV": {"covered": {"rev-vdW-DF2": -2.59, "r²SCAN+rVV10": -3.05, "optB88-vdW": -2.5, "RPBE": -0.16, "range": "2.89 eV, 139% of their mean size (0.55 eV without RPBE)", "signs": "agree"}, "clean": {"rev-vdW-DF2": -3.91, "r²SCAN+rVV10": -4.51, "optB88-vdW": -3.73, "RPBE": -1.31}}, "rise_of_the_top_from_the_clean_face_eV": {"rev-vdW-DF2": 1.32, "r²SCAN+rVV10": 1.45, "optB88-vdW": 1.22, "RPBE": 1.15, "range": "0.30 eV, 23% of their mean size (0.23 eV without RPBE)", "signs": "agree"}, "entrance": "PET-MAD pressed the molecule through the layer onto the slab and lifted it off in several ways, and DFT relaxed only the highest point of the lowest one or two, with the height of its centre held and springs that keep its bonds from stretching far, which can raise it. A point whose layer then moved by over 0.8 Å is passed over, so the easiest way in may be lower. It lay 3.0 Å from the slab, and at -0.35 eV against the free molecule in rev-vdW-DF2. So no clear barrier over the gas was seen, but the potential may hide one further in.", "rates": {"about": "By transition-state theory, at kT/h over the highest in free energy of the top and the two sides, with no tunnelling, diffusion or count of equivalent paths. Where two fragments meet, a constant is per site, and is to be multiplied by both coverages. The adsorbate's atoms vibrate harmonically on a rigid slab, with imaginary modes and those under 50 cm⁻¹ raised to that, which understates the entropy of what is loosely bound. They leave out the layer's own vibrations and the entropy of its arrangements. The products apart have no energy here, so no rise to them is counted.", "°C": [200, 300, 400], "forward": {"rev-vdW-DF2_zero_point_change_to_the_top_eV": -0.02, "rev-vdW-DF2_prefactor_over_the_top_at_300_°C_per_s": "1.6e+14", "log10_rate_constant_per_s": {"rev-vdW-DF2": [5.2, 6.9, 8.1], "r²SCAN+rVV10": [3.8, 5.7, 7.1], "optB88-vdW": [6.2, 7.7, 8.8], "RPBE": [7.5, 8.8, 9.7], "range": [3.7, 3.1, 2.6], "range_without_RPBE": [2.4, 2.0, 1.7]}}, "from_the_gas": {"about": "Of an ideal gas that is trapped at every collision, and then either leaves or takes this step, on 15 sites a nm². It assumes a free way to where the path begins, which may be a ready hole in the layer, so the real chance may be orders of magnitude lower.", "collisions_per_site_and_s_at_10_Pa": [5200.0, 4700.0, 4400.0], "log10_chance_per_collision_if_the_way_in_is_free": {"rev-vdW-DF2": [0.0, 0.0, 0.0], "r²SCAN+rVV10": [0.0, 0.0, 0.0], "optB88-vdW": [0.0, 0.0, 0.0], "RPBE": [-3.6, -3.8, -3.9], "range": [3.6, 3.8, 3.9], "range_without_RPBE": [0.0, 0.0, 0.0]}}}, "in_rev-vdW-DF2": {"apart": {"Ru(CH2CHCHCH2)(CO)3*": "Ru to 3 Ru; C to 1 Ru (×3); C to 3 Ru (×2)"}, "along_the_path": {"before": {"eV_against_the_top_on_the_structures_mesh": -0.2, "parting_Ru1–C2_Å": 2.18, "bonded": "Ru to 3 Ru; C to 1 Ru (×3); C to 3 Ru"}, "top": {"eV_against_the_top_on_the_structures_mesh": 0.0, "parting_Ru1–C2_Å": 3.71, "bonded": "Ru to 3 Ru; C to 1 Ru (×4); C to 3 Ru"}, "after": {"eV_against_the_top_on_the_structures_mesh": 0.0, "parting_Ru1–C2_Å": 3.71, "bonded": "Ru to 3 Ru; C to 1 Ru (×4); C to 3 Ru"}}, "at_the_top": {"bonds_to_the_slab_Å": {"Ru1–Ru(s)": [2.51, 2.67, 2.7], "C7–Ru(s)": [2.23], "C9–Ru(s)": [2.26], "C12–Ru(s)": [2.11], "C14–Ru(s)": [2.02], "C16–Ru(s)": [2.04, 2.06, 2.16]}, "own_bonds_Å": {"C2–C5": 1.35, "C5–C7": 1.46, "C7–C9": 1.44, "Ru1–C12": 1.96, "C12–O13": 1.19, "Ru1–C14": 2.0, "C14–O15": 1.19, "Ru1–O17": 2.15, "C16–O17": 1.26}, "bader_charge_e": -0.98, "bader_charges_e": {"Ru1": 0.59, "C2": -0.05, "C5": -0.01, "C7": -0.09, "C9": -0.2, "C12": 0.7, "O13": -1.09, "C14": 0.73, "O15": -1.09, "C16": 0.4, "O17": -1.08}, "work_function_eV": {"the_layer_alone": 5.28, "with_it": 5.18}, "wavenumbers_cm-1": "48 60 74 79 98 109 115 161 183 190 197 206 226 280 290 303 343 353 374 395 402 413 431 438 467 500 502 639 704 833 877 882 958 977 995 1143 1185 1275 1294 1358 1370 1416 1583 1750 1769 2903 2969 3017 3031 3041 3125", "to_the_nearest_spectators_Å": ["H10–H(l) 2.17", "H11–H(l) 2.33", "H10–H(l) 2.51"], "structure_Å": "Ru1 0.00 0.00 2.10; C2 -2.93 1.73 3.57; H3 -2.18 1.13 4.08; H4 -2.81 2.82 3.63; C5 -3.97 1.16 2.92; H6 -4.02 0.06 2.88; C7 -5.07 1.87 2.30; H8 -5.14 2.94 2.53; C9 -6.29 1.17 1.98; H10 -7.23 1.69 2.22; H11 -6.34 0.11 2.28; C12 0.37 1.92 2.14; O13 0.51 2.78 2.95; C14 1.90 -0.61 2.06; O15 2.64 -0.80 2.98; C16 -1.10 -2.24 1.37; O17 -0.90 -1.89 2.57; Ru(s) 0.24 1.74 0.05; Ru(s) 1.61 -0.62 0.07; Ru(s) -1.11 -0.62 -0.06; Ru(s) -5.21 1.71 0.08; Ru(s) -2.46 -2.96 0.04; Ru(s) 0.24 -2.99 -0.01; H(l) -7.90 3.37 1.02; H(l) -5.13 -1.45 1.04; H(l) -9.29 0.92 1.01"}}, "notes_on_the_results": {"doubts": ["Ru(CH2CHCHCH2)(CO)3* has a ligand that touches its Ru only by another atom than the usual C, which is 2.61 Å away.", "Ru(CH2CHCHCH2)(CO)3* on the clean face has a ligand that touches its Ru only by another atom than the usual C, which is 2.66 Å away."]}, "run_times": ["a search for a fragment's layers with the learned potential PET-MAD (138 atoms): 2,236 s on 16 vCPUs (AMD EPYC).", "anneals by molecular dynamics, and relaxations with a learned potential, and not DFT (116 atoms): 110 s on one shared H100.", "relaxations with a learned potential, and not DFT (116 atoms): 1 s on one shared H100.", "rev-vdW-DF2 relaxation of a slab in our DFT code, 5 runs (116 atoms): 65 to 342 s each on 16 vCPUs (AMD EPYC, Intel Xeon).", "rev-vdW-DF2 single point on a slab in our DFT code, with a search for lower electronic states, 4 runs (116 to 133 atoms): 39 to 2,945 s each on 16 vCPUs (AMD EPYC, Intel Xeon).", "a search for a fragment's poses with the learned potential PET-MAD (117 atoms): 2,322 s on 16 vCPUs (AMD EPYC).", "a search for a step's saddles with the learned potential PET-MAD, 2 runs (117 to 133 atoms): 2,085 to 5,250 s each on 16 vCPUs (AMD EPYC).", "a search for a fragment's poses among spectators with the learned potential PET-MAD (133 atoms): 1,535 s on 16 vCPUs (AMD EPYC).", "rev-vdW-DF2 search for a saddle and its ends in our DFT code, with the learned potential PET-MAD choosing the steps (133 atoms): 3,519 s on 16 vCPUs (Intel Xeon).", "r²SCAN+rVV10 single point on a slab in our DFT code, with a search for lower electronic states, 2 runs (116 to 133 atoms): 365 to 502 s each on 16 vCPUs (AMD EPYC, Intel Xeon).", "optB88-vdW single point on a slab in our DFT code, with a search for lower electronic states, 2 runs (116 to 133 atoms): 90 to 145 s each on 16 vCPUs (AMD EPYC).", "RPBE single point on a slab in our DFT code, with a search for lower electronic states, 2 runs (116 to 133 atoms): 61 to 140 s each on 16 vCPUs (AMD EPYC).", "rev-vdW-DF2 force constants of an adsorbate by finite differences in our DFT code, 3 runs (133 atoms): 1,219 to 4,375 s each on 16 vCPUs (AMD EPYC, Intel Xeon)."]}